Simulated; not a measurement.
{"formula": "K5NaO3", "space_group": "C2/m", "property": "electric field gradients and quadrupole couplings", "method": {"name": "r²SCAN", "program": "dft", "known_error": "In our tests on 74 crystals, 83 quadrupole couplings of various elements lay typically 10% from the measured ones, and within 25% four times in five, though small ones can be far off."}, "notes": ["The gradients are for atoms at rest. Vzz is the tensor's principal value of largest size. A coupling is the size of eQVzz/h, for the isotope's tabulated quadrupole moment Q (Stone, IAEA, INDC(NDS)-0833, 2021). A site's number counts its element's sites in the structure's order."], "structure": {"cell": {"a": 11.659, "b": 8.61, "c": 8.834, "beta": 107.68}, "sites": [["K", "4g", 0, 0.3026, 0], ["K", "4i", 0.2283, 0, 0.0558], ["K", "4i", 0.46, 0, 0.6458], ["K", "8j", 0.1892, 0.1792, 0.6347], ["Na", "4i", 0.0822, 0, 0.2889], ["O", "2a", 0, 0, 0], ["O", "2c", 0, 0, 0.5], ["O", "4i", 0.296, 0, 0.3756], ["O", "4i", 0.3399, 0, 0.8435]], "relaxed_in": "r²SCAN", "starting_structure": "a calculated one from the Alexandria database"}, "values": {"sites": {"K1": {"Vzz_1e21_V_per_m2": 8.19, "asymmetry": 0.6, "isotope": "39K", "quadrupole_coupling_size_MHz": 11.9, "highest_NQR_line_MHz": 6.32}, "K2": {"Vzz_1e21_V_per_m2": 7.41, "asymmetry": 0.67, "isotope": "39K", "quadrupole_coupling_size_MHz": 10.8, "highest_NQR_line_MHz": 5.8}, "K3": {"Vzz_1e21_V_per_m2": 6.5, "asymmetry": 0.46, "isotope": "39K", "quadrupole_coupling_size_MHz": 9.48, "highest_NQR_line_MHz": 4.91}, "K4": {"Vzz_1e21_V_per_m2": 5.25, "asymmetry": 0.28, "isotope": "39K", "quadrupole_coupling_size_MHz": 7.66, "highest_NQR_line_MHz": 3.88}, "Na": {"Vzz_1e21_V_per_m2": 3.25, "asymmetry": 0.26, "Vzz_axis": "along b", "isotope": "23Na", "quadrupole_coupling_size_MHz": 8.17, "highest_NQR_line_MHz": 4.13}, "O1": {"Vzz_1e21_V_per_m2": 4.42, "asymmetry": 0.33, "isotope": "17O", "quadrupole_coupling_size_MHz": 2.74, "highest_NQR_line_MHz": 0.804}, "O2": {"Vzz_1e21_V_per_m2": -4.7, "asymmetry": 0.04, "isotope": "17O", "quadrupole_coupling_size_MHz": 2.91, "highest_NQR_line_MHz": 0.872}, "O3": {"Vzz_1e21_V_per_m2": -2.09, "asymmetry": 0.67, "isotope": "17O", "quadrupole_coupling_size_MHz": 1.29, "highest_NQR_line_MHz": 0.361}, "O4": {"Vzz_1e21_V_per_m2": 2.46, "asymmetry": 0.67, "isotope": "17O", "quadrupole_coupling_size_MHz": 1.52, "highest_NQR_line_MHz": 0.425}}}, "ground_state": {"method": "r²SCAN", "program": "dft", "energy_above_hull_meV_per_atom": 88, "magnetic_order": "none"}, "notes_on_the_results": {"notes": ["The remaining notes are on the crystal's structure and ground state.", "At its size, the gap in r²SCAN is typically 20 to 40% too narrow, by our tests, and can be under half the real one."]}, "run_times": {"this_property": ["r²SCAN single point with electric field gradients (18 atoms, 100 k-points): 10 s on 16 vCPUs (Intel Xeon)."]}}